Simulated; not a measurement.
{"formula": "MnCo3Al2", "space_group": "P-3m1", "property": "relaxed structure and formation energy", "method": {"name": "r²SCAN", "program": "dft", "known_error": "On magnetic metals in our tests, it missed measured formation enthalpies by 0.08 eV per atom and volumes by 2% on average. Its competing phases and elements may have used one too. Put on one zero, their energies agreed within 0.13 meV per atom in nine of ten, but about one magnetic run in fifty ended in another state."}, "notes": ["A learned potential took the relaxation's first steps, and DFT finished it. No distortion of lower symmetry was looked for, except any that an order of spins or orbitals brings, so the crystal may be unstable against one.", "The hull is built from a list of measured and predicted phases of these elements, in the same method. Most of those were relaxed by a learned potential and then loosely by DFT, which in a few left the potential's cell as it was.", "In our tests the cohesive energies of 22 transition metals missed by 0.4 eV per atom on average, and a compound carries its elements' errors in proportion.", "The states at the Fermi level are averaged over about 0.1 eV.", "A label such as Co1 counts that element's sites, in the structure's order.", "The formation energy is relative to antiferromagnetic δ-Mn (lower in r²SCAN than its usual form), ferromagnetic fcc Co (lower in r²SCAN than its usual form) and fcc Al.", "Our list of phases has no other structure of this formula, so none was compared.", "r²SCAN puts the magnetic metals Cr, Fe and Co too low in energy beside many of their compounds, so one that has been made can seem unstable, most of all where that element is among its competing phases. In our tests, the formation energies of CoSb, Co₂P, Zr₂Co, HfCo₂, FeGe, FeSi and Cr₃Si lay about 0.1 to 0.2 eV per atom above measured ones, but those of Pt's alloys with Cr or Fe (CrPt₃, FePt, FePt₃ and Fe₃Pt) lay about as far below.", "r²SCAN can give a metal moments that are too large, or that the real one lacks, and can choose the wrong order."], "structure": {"cell": {"a": 4.008, "c": 9.849}, "sites": [["Mn", "2d", "1/3", "2/3", 0.1644], ["Co", "2c", 0, 0, 0.2531], ["Co", "2d", "1/3", "2/3", 0.4178], ["Co", "2d", "1/3", "2/3", 0.9161], ["Al", "1a", 0, 0, 0], ["Al", "1b", 0, 0, 0.5], ["Al", "2d", "1/3", "2/3", 0.6702]], "relaxed_in": "r²SCAN", "before_relaxation": {"source": "a guess, made by putting other elements into another crystal's structure, and relaxing or resizing it with learned potentials", "space_group": "P-3m1", "cell": {"a": 3.998, "c": 9.818}, "sites": [["Mn", "2d", "1/3", "2/3", 0.1658], ["Co", "2c", 0, 0, 0.2516], ["Co", "2d", "1/3", "2/3", 0.4179], ["Co", "2d", "1/3", "2/3", 0.9162], ["Al", "1a", 0, 0, 0], ["Al", "1b", 0, 0, 0.5], ["Al", "2d", "1/3", "2/3", 0.6687]]}}, "values": {"formation_energy_eV_per_atom": -0.415, "energy_above_hull_meV_per_atom": 6, "cohesive_energy_eV_per_atom": 4.51, "band_gap_eV": 0.0, "states_at_fermi_level_per_eV_per_atom": 0.41, "unenhanced_sommerfeld_coefficient_mJ_per_K2_per_mol_of_atoms": 0.96, "density_g_per_cm3": 6.93, "volume_Å3_per_atom": 11.42, "magnetic_order": "antiferromagnetic", "kind_of_order_is_decided_in_this_method": true, "net_moment_μB_per_formula_unit": 0.0, "dimensions_of_bonding": 3, "is_polar": false, "nearest_neighbours_Å": {"Co–Al": 2.42, "Mn–Co": 2.45}, "neighbours": {"Mn": "8 Co (4 at 2.45, 3 at 2.47 and 1 at 2.50 Å) and 6 Al (3 at 2.82 and 3 at 2.83 Å)", "Co1": "5 Al (4 at 2.43 and 1 at 2.49 Å), 3 Mn at 2.47 Å and 6 Co (3 at 2.83 and 3 at 2.85 Å)", "Co2": "7 Al (3 at 2.45, 3 at 2.47 and 1 at 2.49 Å), 1 Mn at 2.50 Å and 6 Co (3 at 2.82 and 3 at 2.83 Å)", "Co3": "4 Al (1 at 2.42 and 3 at 2.46 Å), 4 Mn at 2.45 Å and 6 Co (3 at 2.84 and 3 at 2.85 Å)", "Al1": "8 Co (6 at 2.46 and 2 at 2.49 Å) and 6 Mn at 2.82 Å", "Al2": "8 Co (2 at 2.43 and 6 at 2.45 Å) and 6 Al at 2.86 Å", "Al3": "8 Co at 2.42 to 2.49 Å, 3 Mn at 2.83 Å and 3 Al at 2.86 Å"}, "shortest_distances_of_other_pairs_Å": {"Mn–Mn": 3.98}, "lowest_mixture_of_other_formulas": [{"formula": "CoAl", "space_group": "Pm-3m", "share_of_atoms": 0.667, "formation_energy_eV_per_atom": -0.537, "structure_is_from": "the Materials Project"}, {"formula": "MnCo2", "space_group": "Cmmm", "share_of_atoms": 0.167, "formation_energy_eV_per_atom": -0.151, "structure_is_from": "our own calculations"}, {"formula": "Mn2Co", "space_group": "I4/mmm", "share_of_atoms": 0.167, "formation_energy_eV_per_atom": -0.227, "structure_is_from": "our own calculations"}], "energy_above_that_mixture_meV_per_atom": 6}, "notes_on_the_results": {"notes": ["The relaxed crystal is itself among the listed phases, one built by analogy with a form of ScCo₃Al₂."]}, "run_times": {"relaxation_and_ground_state": ["The learned potential PET-OMat, first guess at the structure, which DFT may not use (12 atoms): 9 s on 4 vCPUs (AMD EPYC).", "r²SCAN single point, 4 runs (12 atoms, spin-polarised): from 13 s (72 k-points) to 21 s (243 k-points, light settings) on 4 vCPUs (AMD EPYC), summing to 66 s.", "r²SCAN single point, 11 runs (spin-polarised): from 11 s to 32 s (both of those: 24 atoms, 144 k-points, light settings) on 16 vCPUs (AMD EPYC), summing to 3.6 min.", "r²SCAN relaxation, 4 runs (spin-polarised): from 15 s (12 atoms, 243 k-points, 5 steps) to 74 s (24 atoms, 144 k-points, 6 steps) on 16 vCPUs (AMD EPYC), summing to 2.1 min.", "r²SCAN single point, 19 runs (12 atoms, 243 k-points, spin-polarised, light settings): 42 s to 4.6 min each on 4 vCPUs (AMD EPYC), summing to 43 min.", "r²SCAN single point, 12 runs (24 atoms, 144 k-points, spin-polarised, light settings): 26 s to 8.2 min each on 16 vCPUs, summing to 45 min.", "r²SCAN single point, 4 runs (24 atoms, 144 k-points, spin-polarised, light settings): 3.5 to 4.5 min each on 32 vCPUs (AMD EPYC), summing to 16 min.", "r²SCAN single point with band energies (24 atoms, 288 k-points, bands at 115 k-points, spin-polarised): 41 s on 16 vCPUs (AMD EPYC).", "Together these used 25 vCPU-hours."]}}